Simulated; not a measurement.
{"material": "amorphous Ti₆₃Hf₃₇ oxide", "nominal_atomic_percent": {"Hf": 12.33, "O": 66.67, "Ti": 21.0}, "how_its_cells_were_made": "The learned potential PET-MAD-S 1.6 cooled 6 melts of about 100 atoms (starting temperature 3300 to 4300 K) at 73 to 94 K/ps, with its pressure corrected to DFT's, to 45% of their starting temperature, and then to 300 K in a few ps. VASP, in r²SCAN+rVV10 without spin, then relaxed each glass's atoms and volume at 0 K. Springs kept the hot anions from pairing. So fast a quench leaves more disorder than a real glass has, and the composition may really crystallise or unmix.", "cells": 6, "density": {"method": "The volume that VASP's r²SCAN+rVV10 gave after the learned potential's quench.", "known_error": "It was 4% from the measured density (root mean square) in 45 oxide glasses and dense films.", "g_per_cm3": 6.11}, "thermal_conductivity": {"method": "Calculated by the harmonic theory of Allen and Feldman, in r²SCAN+rVV10 without spin, by our plane-wave PAW DFT code. That relaxed each cell's atoms again at its volume, to 0.003 eV/Å, and found its force constants by perturbation theory, at 500 eV and Γ. They were interpolated to 4×4×4 wavevectors, with the long-ranged forces of the Born charges. A mode's diffusivity sums its couplings to the others by the heat flux, and we gave that sum's delta function a Gaussian's standard deviation of 1.2 meV, which is four spacings of the lower half of the modes. The modes have Bose–Einstein statistics, and the structure is frozen at every temperature. Anharmonicity, the long free paths of sound waves, any electrons' heat and a film's interfaces are left out.", "known_error": "It usually reads low, and it failed its check on films. For about 55 bulk oxide glasses at room temperature, it gave a median 0.8 of the measured value, and 0.65 to 1.1 for eight in ten. About a quarter of those were measured as diffusivities, which we multiplied by our own heat capacities. For 19 oxide and nitride films the median was 0.8 too, but that range was 0.5 to 1.6, and it predicted the changes between one laboratory's films no better than assuming none. In–Zn and In–Ga–Zn oxides read 0.45 to 0.75, and no oxide of Hf or Zr could be checked. Other temperatures are nearly unchecked, and the cold values can be much lower still, as Si₃N₄'s was at 100 K.", "numerical_tests": "In tests on three to fourteen oxide cells each, other k-points, a higher cutoff or HSE06 moved the value at 300 K by under 2%. Twice the atoms moved Al₂O₃'s by 2%, and SiO₂'s by −1 ± 8%. VASP's force constants, with our own sum, agreed within 3% in two cells.", "cautions": ["Some of these results are doubtful; see the notes after them."], "at_300_k_w_per_m_k": 0.964, "its_standard_error_over_the_cells": 0.02, "by_cell_at_300_k_w_per_m_k": {"1": 1.03, "2": 0.938, "3": 0.905, "4": 0.962, "5": 0.977, "6": 0.973}, "thermal_diffusivity_at_300_k_mm2_per_s": 0.368, "by_temperature_w_per_m_k": {"100 K": 0.422, "150 K": 0.619, "200 K": 0.771, "250 K": 0.883, "300 K": 0.964, "400 K": 1.07, "500 K": 1.13, "600 K": 1.16}, "notes_on_the_results": {"cautions": ["In cell 6, some interpolated modes away from Γ are imaginary, and are left out."]}}, "minimum_thermal_conductivity": {"method": "Cahill and Pohl's formula, for comparison, with the speeds of sound from Voigt's averages of VASP's r²SCAN+rVV10 elastic constants. For those a learned potential proposed how the ions follow a strain.", "known_error": "For about 75 oxides and nitrides, the value at 300 K was a median 1.0 times the measured one, and 0.7 to 1.6 for eight in ten. Such cells' Young's moduli average about a fifth under the measured ones, so the speeds are probably a tenth low.", "longitudinal_and_transverse_speeds_km_per_s": [5.34, 2.81], "at_300_k_w_per_m_k": 1.0, "at_high_temperature_w_per_m_k": 1.2}, "thermodynamics": {"method": "Our harmonic sums over the same r²SCAN+rVV10 modes of our DFT code, at constant volume.", "known_error": "They weren't checked against measurements. They leave out anharmonicity, expansion, the glass transition and the configurational entropy.", "heat_capacity_j_per_g_k": {"100 K": 0.162, "150 K": 0.255, "200 K": 0.33, "250 K": 0.387, "300 K": 0.429, "400 K": 0.483, "500 K": 0.515, "600 K": 0.534}, "vibrational_entropy_at_300_k_j_per_k_and_mole_of_atoms": 18.2, "zero_point_energy_mev_per_atom": 72.5}, "vibrations": {"method": "Our sums over the same harmonic r²SCAN+rVV10 modes and Allen–Feldman diffusivities of our DFT code, with the cells pooled. A participation ratio is 1 where all atoms share a mode's energy equally.", "known_error": "They weren't checked against measurements. In four cells of various glasses, VASP's wavenumbers agreed within about 5 cm⁻¹ (root mean square). So small a cell describes the lowest band poorly, and overstates a localised mode's participation ratio.", "columns": ["per cent of the modes", "their mean diffusivity in mm²/s", "per cent of the conductivity at 300 K", "their mean participation ratio at Γ", "per cent of the infrared intensity at Γ, by the Born charges of every cell"], "by_wavenumber_per_cm": {"0 to 50": [1.3, 1.007, 4.8, 0.15, 0.1], "50 to 100": [5.8, 0.519, 11.0, 0.19, 0.7], "100 to 150": [7.9, 0.403, 11.4, 0.26, 1.6], "150 to 200": [8.0, 0.377, 10.5, 0.4, 3.0], "200 to 250": [8.2, 0.355, 9.8, 0.43, 5.3], "250 to 300": [8.3, 0.358, 9.5, 0.44, 9.4], "300 to 350": [8.0, 0.346, 8.3, 0.44, 10.3], "350 to 400": [7.6, 0.337, 7.3, 0.43, 11.2], "400 to 450": [7.4, 0.324, 6.3, 0.41, 10.8], "450 to 500": [7.2, 0.312, 5.5, 0.37, 10.4], "500 to 550": [6.7, 0.288, 4.3, 0.36, 10.1], "550 to 600": [5.5, 0.286, 3.2, 0.34, 8.2], "600 to 650": [4.6, 0.294, 2.5, 0.31, 5.9], "650 to 700": [3.1, 0.302, 1.5, 0.3, 4.0], "700 to 750": [2.7, 0.359, 1.4, 0.31, 2.3], "750 to 800": [3.2, 0.321, 1.4, 0.28, 2.3], "800 to 850": [2.6, 0.261, 0.8, 0.2, 2.2], "850 to 900": [1.2, 0.236, 0.3, 0.13, 1.1], "900 to 950": [0.8, 0.184, 0.1, 0.07, 1.0], "950 to 1000": [0.1, 0.112, 0.0, 0.04, 0.1]}}, "dielectric_response": {"method": "Perturbation theory in r²SCAN+rVV10 by our DFT code, on a shifted 2×2×2 mesh, with the ions' part from the harmonic modes at Γ. One soft mode can dominate that part in a cell, so these are medians over every cell.", "known_error": "These weren't themselves checked against measurements. In 356 oxide cells both constants were a median 2% above those of a method in VASP, whose static constant erred by about 25% against measured oxides. That one was 1.6 to 1.8 times too high for five of nine films with much La or Zr, and only 0.4 to 0.6 of the four highest measured constants, those of Nb₂O₅, SrTa₂O₆, LaLuO₃ and a bismuth borate.", "electronic_dielectric_constant": 5.09, "static_dielectric_constant": 25.0, "mean_born_charges_e": {"Hf": 5.34, "O": -2.59, "Ti": 5.04}}, "run_times": ["r²SCAN+rVV10 relaxation, perturbation theory with a field and Allen–Feldman sums in our DFT code, 6 runs (99 to 102 atoms): 557 to 754 s each on 16 vCPUs (AMD EPYC)."]}